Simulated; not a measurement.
{"formula": "Li3Pa3USe8", "space_group": "R-3m", "property": "orbital make-up of the electronic states", "method": {"name": "r²SCAN, with Löwdin's projections of the states", "program": "our DFT code", "known_error": "In our tests on 61 crystals, our DFT code and VASP agreed within 0.05 eV on a centre and 1 point on a share nine times in ten, but another choice of orbitals often changes a share by 10 to 60% of itself, and typically moves a centre by 0.1 eV, or by 0.3 for an early metal's d and 0.7 for a metal's p."}, "notes": ["Our DFT code projects the states on free atoms' orbitals, made orthogonal by Löwdin's method, and our own script averages over energy, so counts and shares are approximate.", "A shell's centre is the mean energy of the middle 80% of its filled states, over all its element's atoms, and its marks are the means around their 10% and 90% points. Its count includes its share of the bonds, so a formally empty shell has one too.", "Energies are from the Fermi level, and states are counted down to −12 eV, or −17 for Pa 6d, U 6d and Se 4p. A shell may have gaps between its marks, so its centre is a mean and needn't be a level. Weight in a distant band can pull a mark far out, and the centre too.", "In reality the 5f states of Pa and U are much changed by spin–orbit coupling and by correlation, which are left out, so their figures are only a rough guide.", "Densities of states are of both spins, and are converged to about 5%, except beside narrow peaks and in dips. Those at the Fermi level are averaged over about 0.1 eV, so beside a steep edge they take in its tail.", "The rest of the states lies in shells that aren't named, such as most elements' outer s, or in no orbital, as between the atoms. Most metals' empty p shells aren't projected on, so their neighbours' counts and shares take in part of that weight.", "The d shells of Pa and U are wide enough to take in part of the neighbours' states, so their weight in the filled states and at the Fermi level can be too high.", "These states are calculated without spin–orbit coupling, which would split Se 4p.", "The remaining notes are on the crystal's structure and ground state.", "Few compounds of Pa have been made, so a missing competing phase is likelier than usual.", "A partly filled 5f shell has several states in r²SCAN, and a calculation can end in one that is up to 0.1 eV per atom above the lowest, with another gap and another ranking of the magnetic orders.", "The ground state's moments on protactinium and uranium are the spins alone, without the orbital moments that spin–orbit coupling brings. The real moments on protactinium and uranium, and their order, may be quite different, or they may vanish.", "r²SCAN puts the filled 5f levels of protactinium and uranium too high and the empty ones too low, which can close a gap, and then makes its magnetic order unreliable.", "r²SCAN can give a metal moments that are too large, or that the real one lacks, and can choose the wrong order."], "values": {"filled_shells": {"Pa 6d": {"electrons_per_atom": 2.5, "centre_eV": null, "lower_mark_eV": null, "upper_mark_eV": -0.9}, "Pa 5f": {"electrons_per_atom": 1.8, "centre_eV": -0.97, "lower_mark_eV": -3.5, "upper_mark_eV": -0.1}, "U 6d": {"electrons_per_atom": 2.2, "centre_eV": null, "lower_mark_eV": null, "upper_mark_eV": -2.2}, "U 5f": {"electrons_per_atom": 3.1, "centre_eV": -0.75, "lower_mark_eV": -2.9, "upper_mark_eV": -0.4}, "Se 4p": {"electrons_per_atom": 4.5, "centre_eV": -3.67, "lower_mark_eV": -5.0, "upper_mark_eV": -2.6}}, "states_at_the_fermi_level_per_eV_per_atom": 0.37, "mean_states_per_eV_per_atom_in_ranges_from_the_fermi_level": {"−1.5 to 0 eV": 0.35, "−0.3 to 0 eV": 0.79, "0 to 0.3 eV": 0.42, "0 to 1.5 eV": 1.3}, "shares_at_the_fermi_level_percent": {"Pa 5f": 57, "Pa 6d": 24, "Se 4p": 7, "U 6d": 5, "U 5f": 4, "the rest": 3}, "states_at_the_fermi_level_per_eV_per_atom_of_its_element": {"Pa 6d": 0.45, "Pa 5f": 1.06, "U 6d": 0.27, "U 5f": 0.2, "Se 4p": 0.051}}, "structure": {"cell": {"a": 8.193, "c": 19.789}, "sites": [["Li", "9d", 0.5, 0, 0.5], ["Pa", "9e", 0.5, 0, 0], ["U", "3a", 0, 0, 0], ["Se", "6c", 0, 0, 0.2466], ["Se", "18h", 0.1662, 0.8338, 0.5815]], "relaxed_in": "r²SCAN", "starting_structure": "a calculated one from the Alexandria database"}, "ground_state": {"method": "r²SCAN", "program": "our DFT code", "energy_above_hull_meV_per_atom": 50, "magnetic_order": "ferromagnetic"}, "notes_on_the_results": {"notes": ["Part of Pa 6d lies far down, among the s bands, which pull its lower mark down to −12.7 eV, and can pull its centre too, which comes out at −4.57 eV, so neither is given as a value.", "Part of U 6d lies far down, among the s bands, which pull its lower mark down to −13.4 eV, and can pull its centre too, which comes out at −4.84 eV, so neither is given as a value.", "Within 1.5 eV of the Fermi level the density of states, per eV and atom and averaged over about 0.1 eV, is highest (3.17) at the upper end of that range. Unaveraged, it is under 0.002, as in a gap or a very light band, from about −2.22 to −0.72 eV.", "The remaining notes are on the crystal's structure and ground state.", "Spin–orbit coupling takes the ground state's density of states at the Fermi level from 0.37 to 0.46 per eV per atom."]}, "run_times": {"this_property": ["Our DFT code, r²SCAN single point with density of states (15 atoms, 6×6×6 k-mesh, 10×10×10 k-mesh for the density of states, spin-polarised): 2.7 min on 16 vCPUs (Intel Xeon)."]}}